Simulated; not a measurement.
{"formula": "BaSr2O3", "space_group": "P-3m1", "property": "point defect", "of": {"defect": "La on Sr's site"}, "method": {"name": "HSE06 supercell at one k-point, with the atoms held where r²SCAN left them after a search in PBEsol, and corrected for its size", "program": "VASP 6.6.1, with our DFT code for the band gap and the permittivities, and pydefect 0.10.1 for the correction", "known_error": "Twenty donors' levels were 0.13 eV from measured ones on average, but the eight deeper than 0.1 eV were 0.3 off and the worst 1.2."}, "notes": ["Charges from +1 to −1 were calculated, in a supercell of 54 atoms whose images lie 11.2 Å apart. There, at one mean-value k-point, away from Γ, VASP relaxed ten defect structures with PBEsol, and then, with r²SCAN, the best at each charge that the defect held. A relaxation stops, often at its first step in the second functional, once it is predicted to gain under 4 meV more in the first or 8 meV in the second, and that gain is counted. One that runs out of steps may have up to 50 meV left. The size correction (after Kumagai and Oba) uses a static permittivity of 23 to 25 by axis.", "Only the nearest neighbours are listed, so longer bonds may be left out.", "The remaining notes are on the crystal's structure and ground state.", "The gap in r²SCAN is typically 20 to 30% too narrow, by our tests."], "caution": "Some of these results are doubtful; see the notes after them.", "structure": {"cell": {"a": 3.731, "c": 9.195}, "sites": [["Ba", "1a", 0, 0, 0], ["Sr", "2d", "1/3", "2/3", 0.3404], ["O", "1b", 0, 0, 0.5], ["O", "2d", "1/3", "2/3", 0.8189]], "relaxed_in": "r²SCAN", "starting_structure": "a calculated one from the Open Quantum Materials Database"}, "values": {"host_band_gap_eV": 4.16, "stable_charges": [1, 0], "further_charges_may_be_stable": true, "transition_levels": [{"charges": "+1/0", "above_valence_band_eV": 4.14, "below_conduction_band_eV": 0.01, "kind": "shallow donor"}]}, "ground_state": {"method": "r²SCAN", "program": "our DFT code", "energy_above_hull_meV_per_atom": 20, "magnetic_order": "none"}, "notes_on_the_results": {"notes": ["VASP then ran HSE06 on two of the defect's structures and on the perfect cell, with the atoms held. Those are the states that were stable in r²SCAN or might become so, with any other spin that lay lowest in PBEsol but that neither of the two could hold, and the hybrid hasn't tested any other charge. The valence-band top is the perfect cell's highest level, moved by r²SCAN's step from its k-point to the true top, and the gap of 4.2 eV is HSE06's by our DFT code.", "As the Fermi level rises through the gap, the defect's charge goes from +1 to 0. (+1/0) is shallow: no deeper state of its electron was found, and a hydrogen-like model with a calculated band mass of 0.53 free-electron masses binds it by roughly 0.012 eV. No negative state was found to be stable in the gap.", "Counting from the valence-band top, the study from r²SCAN's energies, in the same gap, has (+1/0) shallow, about 0.012 eV from the conduction-band bottom by a hydrogen-like model.", "At a charge of +1, it has 6 O at 2.47 to 2.50 Å, where Sr had 6 O at 2.61 Å.", "In HSE06 some of the charge is in a band at a charge of 0, so that state is left out.", "Where La has a partly filled d or f shell, its levels are less sure, since its structures and spins come from semilocal functionals, and a hybrid too can misplace such a shell. At a charge of −1 the extra electrons spread widely from each of the search's usual starting structures that settled in PBEsol, whose conduction band lies too low. So four distorted starting structures were relaxed again at a k-point where that band lies 0.46 eV higher. None gave a settled structure with those electrons localised in the gap. A DX centre isn't ruled out.", "These further numbers aren't settled. A state at a charge of 0 isn't counted, since some of the charge is in a band. If it is counted, then by HSE06's own states, at +1 and 0, (+1/0) lies 0.15 eV below the conduction-band bottom. The energy of so spread an electron depends on the cell. At its one k-point, the perfect crystal's lowest empty level lies 0.18 eV above the conduction-band bottom, and the electron gains up to 0.13 eV by exchange with itself.", "A shallow level's depth isn't the hybrid's own, since the model takes its mass and permittivity from the study in r²SCAN. HSE06 often makes so wide a gap too narrow, by a few tenths of an eV or, in the widest, by over 2 eV, so levels may lie further from one edge or both than is given, and one just inside the true gap may be missed."]}, "run_times": {"this_property": ["Our DFT code, r²SCAN single point (6 atoms, 72 k-points): 3 s on 4 vCPUs (Intel Xeon 6975P-C).", "Our DFT code, HSE06 single point with band energies (6 atoms, 50 k-points, bands at 1 k-point): 14 s on 16 vCPUs (AMD EPYC).", "Our DFT code, r²SCAN single point with band energies (6 atoms, 243 k-points, bands at 4 k-points): 5 s on 4 vCPUs (Intel Xeon 6975P-C).", "Our DFT code, r²SCAN DFPT Γ-point phonons, permittivity and Born charges with their ground state (6 atoms, 72 k-points, further k-points of its own for the field's response): 23 s on 4 vCPUs (Intel Xeon Platinum 8488C).", "pydefect, finite-size charge corrections, 10 runs: 2 s each on 4 vCPUs, summing to 20 s.", "Its runs, timed or not, include those on the perfect crystal, and the semilocal search for the defect's structures."]}}